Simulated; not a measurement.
{"conductor": "Zr (hcp)", "boundary": "(21-33) twin boundary", "disorientation_deg": 66, "series": ["The resistance of grain boundaries in Zr (hcp): twins by 180° about the boundary's normal", "The resistance of the (21-33) twin boundary in hcp conductors"], "method": "Landauer transmission at zero bias between two semi-infinite perfect crystals, from plane-wave PAW DFT in our DFT code, in r²SCAN, PBEsol and LAK (the meta-GGA of Lebeda, Aschebrock and Kümmel), all on one structure. The junction's potential comes from a slab of 128 atoms, with about 15 Å or more of each crystal, k-points that span 38 Å or more, a Gaussian smearing of 0.1 eV and no search for lower electronic states. Each crystal's potential comes from a bulk run of its own. The plane waves fade out smoothly around 300 eV in r²SCAN, 300 eV in PBEsol and 570 eV in LAK. The conductance per area, G, is averaged over the electrons' energies at 300 K, with the atoms at rest, and is summed over 693 inequivalent k-points in r²SCAN, which the program refined. With G₁ and G₂ the perfect crystals' ballistic conductances, the specific resistance is 1/G − (1/G₁ + 1/G₂)/2, a formula that takes the arriving electrons' directions to be randomised. 1 fΩ m² is 10⁻¹⁵ Ω m². In r²SCAN, PBEsol and LAK we left out the program's second self-consistent run, at 300 K and on refined k-points.", "structure_found_by": "The clean boundary is flat, ordered and at 0 K. 8,911 trials on interatomic potentials, ranked by the learned potential PET-MAD, proposed its forms. r²SCAN relaxed the best in a periodic bicrystal, whose boundaries are about 14 Å apart, and this is the lowest that ended soundly, or the simplest that ties with it. It was then set between two perfect crystals at r²SCAN's lattice, which were held at the offset of that bicrystal's grains, and r²SCAN relaxed the 27 Å between them again, in a slab with about 7 Å or more of each.", "tests": "On 15 ordered grain boundaries in 11 conductors, 25 Å of each crystal in the slab changed the resistance by at most 0.5%. Relaxing a region about 10 Å thicker around each of those boundaries changed its resistance by at most 2%. As a second code, SIESTA with TBtrans repeated 200 of our smaller ordered boundaries in PBEsol, on the same structures and by the same formula. Of those, 95 had a guest, and 183 were drawn at random. It gave no result on 2 more. Our DFT code's whole resistance differed from SIESTA's by a median 1.3%, and by at most 20%.", "lab_check": "This method missed its lab check. As a share of what measured polycrystals show for each boundary crossed, which is itself uncertain by up to twofold, the median resistance of clean coincidence boundaries was about 90% in Al, 20% in Cu and 20% in Ni. Against less certain measurements it was about 50% in Au and 80% in Mo. Aluminium's coherent twin resisted 9 times as much as in its one measurement, in each of two programs. Earlier studies by this method missed too, as real boundaries in bulk metals resisted more than the calculated ones.", "doubts": ["Some of these results are doubtful; see the notes after them."], "results": {"r²SCAN": {"specific_resistance_fOhm_m2": 2.58, "conductance_per_fOhm_m2": 0.221, "perfect_crystal's_ballistic_conductance_per_fOhm_m2": 0.514, "percent_of_channels_reflected": 57.0, "program's_estimate_of_the_k_sum's_error_in_the_conductance_percent": 0.7}, "PBEsol": {"specific_resistance_fOhm_m2": 2.49, "conductance_per_fOhm_m2": 0.232, "perfect_crystal's_ballistic_conductance_per_fOhm_m2": 0.549, "percent_of_channels_reflected": 57.7, "program's_estimate_of_the_k_sum's_error_in_the_conductance_percent": 0.8}, "LAK": {"specific_resistance_fOhm_m2": 2.71, "conductance_per_fOhm_m2": 0.2115, "perfect_crystal's_ballistic_conductance_per_fOhm_m2": 0.496, "percent_of_channels_reflected": 57.3, "program's_estimate_of_the_k_sum's_error_in_the_conductance_percent": 0.8}}, "range_across_methods_as_percent_of_their_mean": 8.6, "resistivity_that_one_such_boundary_across_a_line_every_10_nm_would_add_uOhm_cm": {"r²SCAN": 25.8, "PBEsol": 24.9, "LAK": 27.1}, "copper_calculated_likewise": {"boundary": "Σ5 (210)[001] symmetric tilt boundary", "specific_resistance_fOhm_m2": {"r²SCAN": 0.142, "PBEsol": 0.14, "LAK": 0.146}, "this_boundary's_over_that": {"r²SCAN": 18, "PBEsol": 18, "LAK": 19}}, "the_boundary": {"about": "In r²SCAN, for the clean boundary in the periodic bicrystal. A bond joins atoms within 3.9 Å. An atom is disturbed if its neighbours lie, as a root mean square, over a tenth of the shortest bond from their places in either grain. The grains are distorted even in their middles, so the bicrystal's two boundaries interact. ", "lattice_constants_A": [3.245, 3.245, 5.154], "energy_J_m2": 0.67, "excess_volume_A3_per_A2": 0.15, "repeat's_area_A2": 52.0, "the_boundary's_plane_is": "a mirror", "disturbed_atoms_per_nm2": 26.9, "net_bonds_missing_per_nm2": 7.7, "shortest_distances_A": {"bicrystal": {"Zr–Zr": 2.92}, "bulk": {"Zr–Zr": 3.19}}}, "its_electrons": {"method": "r²SCAN", "percent_reflected_at_0.15_eV_below_the_Fermi_level_at_it_and_0.15_eV_above": [55, 56, 60]}, "structure": {"repeat_in_the_plane_A": [[6.0905, 0.0, 0.0], [0.8645, 8.542, 0.0]], "lower_crystal": {"fills_the_heights_below_A": 0.073, "vectors_A": [[-6.0905, 0.0, 0.0], [-0.8645, -8.542, 0.0], [0.8645, 2.9945, 0.9035]], "atoms_A": [["Zr", -0.226, 6.803, 7.828], ["Zr", 1.955, 4.733, 6.774]]}, "atoms_between_A": [["Zr", 3.714, 0.858, 0.435], ["Zr", 1.531, 8.474, 0.582], ["Zr", 4.577, 3.854, 1.34], ["Zr", 1.533, 2.93, 1.494], ["Zr", 5.447, 6.841, 2.267], ["Zr", 2.401, 5.925, 2.414], ["Zr", 5.448, 1.29, 3.137], ["Zr", 2.397, 0.373, 3.286], ["Zr", 6.311, 4.288, 4.061], ["Zr", 3.269, 3.374, 4.206], ["Zr", 1.1, 7.287, 4.994], ["Zr", 4.137, 6.359, 5.151], ["Zr", 1.083, 1.729, 5.843], ["Zr", 4.119, 0.809, 5.962], ["Zr", 1.943, 4.731, 6.765], ["Zr", 4.994, 3.804, 6.922], ["Zr", 2.836, 7.751, 7.729], ["Zr", 5.866, 6.829, 7.879], ["Zr", 2.793, 2.119, 8.532], ["Zr", 5.821, 1.23, 8.656], ["Zr", 3.706, 5.199, 9.431], ["Zr", 0.667, 4.254, 9.631], ["Zr", 1.515, 7.241, 10.588], ["Zr", 4.574, 8.184, 10.668], ["Zr", 4.515, 2.62, 11.073], ["Zr", 1.44, 1.572, 11.329], ["Zr", 5.353, 5.618, 12.168], ["Zr", 2.31, 4.767, 12.2], ["Zr", 3.374, 2.138, 13.698], ["Zr", 6.34, 2.984, 13.698], ["Zr", 6.284, 8.374, 13.698], ["Zr", 3.221, 7.646, 13.698], ["Zr", 2.31, 4.767, 15.196], ["Zr", 5.353, 5.618, 15.228], ["Zr", 1.44, 1.572, 16.067], ["Zr", 4.515, 2.62, 16.324], ["Zr", 4.574, 8.184, 16.728], ["Zr", 1.515, 7.241, 16.809], ["Zr", 0.667, 4.254, 17.765], ["Zr", 3.706, 5.199, 17.965], ["Zr", 5.821, 1.23, 18.74], ["Zr", 2.793, 2.119, 18.865], ["Zr", 5.866, 6.829, 19.517], ["Zr", 2.836, 7.751, 19.667], ["Zr", 4.994, 3.804, 20.475], ["Zr", 1.943, 4.731, 20.632], ["Zr", 4.119, 0.809, 21.434], ["Zr", 1.083, 1.729, 21.554], ["Zr", 4.137, 6.359, 22.245], ["Zr", 1.1, 7.287, 22.403], ["Zr", 3.269, 3.374, 23.19], ["Zr", 6.311, 4.288, 23.336], ["Zr", 2.397, 0.373, 24.11], ["Zr", 5.448, 1.29, 24.259], ["Zr", 2.401, 5.925, 24.982], ["Zr", 5.447, 6.841, 25.13], ["Zr", 1.533, 2.93, 25.902], ["Zr", 4.577, 3.854, 26.056], ["Zr", 1.531, 8.474, 26.814], ["Zr", 3.714, 0.858, 26.961]], "upper_crystal": {"fills_the_heights_above_A": 27.323, "vectors_A": [[6.0905, 0.0, 0.0], [0.8645, 8.542, 0.0], [-0.8645, -2.9945, 0.9035]], "atoms_A": [["Zr", 7.181, 1.739, 21.526], ["Zr", 5.0, 3.809, 20.472]]}}, "notes_on_the_results": {"doubts": ["The bicrystal in which it was searched was distorted even in its grains' middles, so thicker grains may have another form."]}, "run_times": ["r²SCAN relaxation between two leads, in our DFT code (92 atoms): 449 s on 32 vCPUs (Intel Xeon).", "r²SCAN transmission in our DFT code (128 atoms): 1,451 s on 32 vCPUs (AMD EPYC 9755).", "PBEsol transmission in our DFT code (128 atoms): 126 s on one H100.", "LAK transmission in our DFT code (128 atoms): 8,385 s on 32 vCPUs (Intel Xeon)."]}